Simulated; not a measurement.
{"formula": "Ba2SnO4", "space_group": "I4/mmm", "property": "point defect", "of": {"defect": "K on Ba's site"}, "method": {"name": "HSE06 supercell at one k-point, with the atoms held where r²SCAN left them after a search in PBEsol, and corrected for its size", "program": "VASP 6.6.1, with our DFT code for the band gap and the permittivities, and pydefect 0.10.1 for the correction", "known_error": "Only two deep acceptors' levels were checked, which were 0.06 and 0.13 eV deeper than measured; it binds localised holes less deeply than our study in r²SCAN, by up to 2 eV in the widest gaps."}, "notes": ["Charges from +1 to −1 were calculated, in a supercell of 63 atoms whose images lie 11.1 Å apart. There, at one k-point, VASP relaxed eight defect structures with PBEsol, and then, with r²SCAN, the best at each charge that the defect held. A relaxation stops, often at its first step in the second functional, once it is predicted to gain under 4 meV more in the first or 8 meV in the second, and that gain is counted. One that runs out of steps may have up to 50 meV left. The size correction (after Kumagai and Oba) uses a static permittivity of 12.9 to 19.6 by axis.", "VASP then ran HSE06 on three of the defect's structures and on the perfect cell, with the atoms held. Those are the states that were stable in r²SCAN or might become so, and the hybrid hasn't tested any other charge. The valence-band top is the perfect cell's highest level, moved by r²SCAN's step from its k-point to the true top, and the gap of 4.4 eV is HSE06's by our DFT code. These values leave out spin–orbit coupling, which hardly changes the ground state's gap.", "This K has no valence electron left to give once the defect's charge is −1, so at +1 the further holes are on the host's atoms, some of which may have formed a new bond. Only the nearest neighbours are listed, so longer bonds may be left out.", "The remaining notes are on the crystal's structure and ground state.", "The gap in r²SCAN is typically 20 to 30% too narrow, by our tests."], "caution": "Some of these results are doubtful; see the notes after them.", "values": {"host_band_gap_eV": 4.37, "stable_charges": [1, 0, -1], "further_charges_may_be_stable": true, "transition_levels": [{"charges": "+1/0", "above_valence_band_eV": 0.48, "below_conduction_band_eV": 3.89}, {"charges": "0/-1", "above_valence_band_eV": 0.59, "below_conduction_band_eV": 3.78}]}, "structure": {"cell": {"a": 4.159, "c": 13.311}, "sites": [["Ba", "4e", 0, 0, 0.3538], ["Sn", "2a", 0, 0, 0], ["O", "4c", 0, 0.5, 0], ["O", "4e", 0, 0, 0.1552]], "relaxed_in": "r²SCAN", "starting_structure": "a measured one from the Crystallography Open Database"}, "ground_state": {"method": "r²SCAN", "program": "our DFT code", "energy_above_hull_meV_per_atom": 0, "magnetic_order": "none"}, "notes_on_the_results": {"notes": ["As the Fermi level rises through the gap, the defect's charge goes from +1 to 0, then −1. (+1/0) lies 0.48 eV above the valence-band top and 3.89 eV below the conduction-band bottom. (0/−1) lies 0.59 eV above the valence-band top and 3.78 eV below the conduction-band bottom.", "Counting from the valence-band top, the study from r²SCAN's energies, in the same gap, has (0/−1) at 0.88 eV.", "At a charge of −1, it has 9 O at 2.69 to 3.06 Å, where Ba had 9 O at 2.64 to 2.94 Å. At a charge of 0, with one unpaired electron and 76% of the atoms' spin on one O, it has 9 O at 2.75 to 3.04 Å, where Ba had 9 O at 2.64 to 2.94 Å. At a charge of +1, it has 9 O at 2.85 to 3.11 Å and 2 Sn at 3.47 Å, where Ba had 9 O at 2.64 to 2.94 Å and 2 Sn at 3.53 Å, and one O atom has moved 1.0 Å off its site.", "At a charge of +1, HSE06 leaves a force of 0.8 eV/Å, net of any in the perfect cell, on an atom, so that state might gain up to some tenths of an eV by relaxing. The study in r²SCAN traps a hole 0.88 eV from the valence-band top, at a charge of 0. Methods can differ by half an eV or more on such a carrier, even on one structure.", "No starting structure put a second hole into the first one's distortion, so a state with two may lie lower than any here, which would deepen its level or add one.", "The charge 0 is stable by only 0.05 eV, which is within this method's error, so it may not be stable at all. In the study in r²SCAN, the last hole at a charge of +1 is bound hardly more deeply, if at all, than one that traps itself in the perfect crystal, which gains 0.44 eV with its self-interaction avoided. So it may belong or pass to the host, and that charge may not be stable. HSE06 often makes so wide a gap too narrow, by a few tenths of an eV or, in the widest, by over 2 eV, so levels may lie further from one edge or both than is given, and one just inside the true gap may be missed."]}, "run_times": {"this_property": ["Our DFT code, r²SCAN single point (7 atoms, 72 k-points): 4 s on 4 vCPUs (Intel Xeon).", "Our DFT code, HSE06 single point with band energies (7 atoms, 75 k-points, bands at 4 k-points): 42 s on 16 vCPUs (Intel Xeon).", "Our DFT code, r²SCAN single point with band energies (7 atoms, 147 k-points, bands at 4 k-points): 4 s on 4 vCPUs (Intel Xeon).", "Our DFT code, r²SCAN DFPT Γ-point phonons, permittivity and Born charges with their ground state (7 atoms, 72 k-points, 72-point k-mesh for the field's response in a reduced basis): 4.4 min on 4 vCPUs (Intel Xeon).", "pydefect, finite-size charge corrections, 17 runs: 2 to 3 s each on 4 vCPUs, summing to 38 s.", "Its runs, timed or not, include those on the perfect crystal, and the semilocal search for the defect's structures."]}}